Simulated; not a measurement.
{"formula": "TlHgCl3", "space_group": "Pnma", "property": "the gap and the moments in a hybrid functional", "method": {"name": "a hybrid functional, starting from the crystal as relaxed in r²SCAN+rVV10", "program": "dft", "settings": {"hybrid": "B3LYP"}, "run_in": "B3LYP", "as_run": ["The DFT code calculated the crystal as relaxed in r²SCAN+rVV10, with no atom moved, in B3LYP, which has 20% exact exchange at every range, with parameters fitted to molecules."], "in_general": "Bands and any moments are made self-consistent in the hybrid from the ground state's magnetic order, with atoms held and without spin–orbit coupling. The less a crystal screens, the more exact exchange it needs. In our tests against 125 nonmagnetic solids' measured gaps, HSE06 was mostly nearer where PBE0 gave under 5 eV, which averaged 0.5 too wide. PBE0 was nearer above. Beyond 6.5 eV both fell short. The DFT code gives the levels and the moments, and our own scripts find the band edges among them.", "caveats": ["Spin–orbit coupling, which is left out, may narrow this gap. In our tests on 202 insulators with thallium, pooled over methods from PBE and r²SCAN to hybrids and G₀W₀, it took 0.15 eV off the gap in the median, and up to 1.0."]}, "notes": ["The DFT code calculated the crystal as relaxed in r²SCAN+rVV10, with no atom moved, in B3LYP, which has 20% exact exchange at every range, with parameters fitted to molecules."], "structure": {"cell": {"a": 8.911, "b": 4.275, "c": 14.072}, "sites": [["Tl", "4c", 0.0601, 0.25, 0.1704], ["Hg", "4c", 0.3268, 0.25, 0.95], ["Cl", "4c", 0.2201, 0.25, 0.7909], ["Cl", "4c", 0.3441, 0.25, 0.5134], ["Cl", "4c", 0.4594, 0.25, 0.1044]], "relaxed_in": "r²SCAN+rVV10", "starting_structure": "a calculated one from the Materials Project"}, "values": {"band_gap_by_B3LYP_in_eV": 3.81}, "notes_on_the_results": {"notes": ["Band gap (B3LYP): 3.81 eV, direct, at the zone-boundary point k = (0, 0, 0.5). Spin–orbit coupling, which is left out, may narrow this gap. In our tests on 202 insulators with thallium, pooled over methods from PBE and r²SCAN to hybrids and G₀W₀, it took 0.15 eV off the gap in the median, and up to 1.0. r²SCAN+rVV10's own gap is 2.76 eV, and direct. Here k is in the reciprocal axes of the conventional cell."]}, "run_times": {"this_calculation": ["B3LYP single point with band energies (20 atoms, 24 k-points, bands at 7 k-points): 40 s on 32 vCPUs (AMD EPYC)."]}}